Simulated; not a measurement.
{"formula": "Li2BiNpTe4", "space_group": "P2/m", "property": "Mössbauer parameters", "of": {"nucleus": "237Np"}, "method": {"name": "r²SCAN+rVV10", "program": "dft", "known_error": "In our tests its isomer shifts missed 6 measured ones by 6 mm/s on average, of a range of 92."}, "notes": ["The parameters are for atoms at rest. They are calculated with harder PAW data than usual. Velocities are for the γ ray of 59.54 keV. The coupling is eQVzz, for the ground level's tabulated quadrupole moment Q of +3886 mb (Stone, IAEA, INDC(NDS)-0833, 2021).", "The isomer shift is against NpAl₂, from the density at the nucleus by a straight line that is fitted to the measured shifts of 6 sites. So few sites, of which only one is in a metal, make the known error itself unsure. The one of Np(VI) was missed by 16 mm/s when it was left out of the fit. We haven't compared this nucleus's calculated couplings with measured ones.", "Spin–orbit coupling is left out, which can move the gradients at and beside Bi, Np and Te. In our tests it moved some heavy elements' by next to nothing, and Bi's in Bi₂Se₃ by over half.", "The gradients are those of the magnetic state, whose order, uneven filling of the orbitals or slight distortion can give a site a gradient or an asymmetry that the structure's symmetry forbids.", "The remaining notes are on the crystal's structure and ground state.", "A partly filled 5f shell has several states in r²SCAN, and a calculation can end in one that is up to 0.1 eV per atom above the lowest, with another gap and another ranking of the magnetic orders.", "The ground state's moments on neptunium are the spins alone, without the orbital moments that spin–orbit coupling brings. The real moments on neptunium, and their order, may be quite different, or they may vanish.", "The ground state's band edges weren't searched for again with spin–orbit coupling, so its gap with that may be too wide. The ground state's two gaps alone don't show whether spin–orbit coupling has inverted the bands.", "With moments on an open 5f shell, the gap in r²SCAN+rVV10 was typically one to two thirds of HSE06's in our tests, both without spin–orbit coupling, which may narrow them.", "With spin–orbit coupling a gap in r²SCAN+rVV10 is usually too narrow, unless the bands are inverted, so it needn't be nearer the real one than the gap without.", "r²SCAN+rVV10 can choose the wrong magnetic order, or give one to a crystal that really has none."], "structure": {"cell": {"a": 7.518, "b": 4.405, "c": 7.616, "beta": 109.85}, "sites": [["Li", "1a", 0, 0, 0], ["Li", "1f", 0, 0.5, 0.5], ["Bi", "1e", 0.5, 0.5, 0], ["Np", "1g", 0.5, 0, 0.5], ["Te", "2m", 0.2371, 0, 0.7476], ["Te", "2n", 0.237, 0.5, 0.2443]], "relaxed_in": "r²SCAN+rVV10", "starting_structure": "a calculated one from the Alexandria database"}, "values": {"sites": {"Np": {"isomer_shift_mm_per_s": 22, "quadrupole_coupling_mm_per_s": null}}}, "ground_state": {"method": "r²SCAN+rVV10", "program": "dft", "energy_above_hull_meV_per_atom": 11, "magnetic_order": "antiferromagnetic"}, "notes_on_the_results": {"notes": ["At Np the calculation gives a quadrupole coupling eQVzz of +8.48 mm/s, from Vzz = +4.33 along c and η = 0.03, with Vzz in 10²¹ V/m².", "No quadrupole coupling is given as a value, since the f shell may be partly filled, and this calculation can't be relied on for which of its orbitals are filled.", "No hyperfine field is given, since at Np it usually comes mostly from the 5f electrons' orbital moment, which needs spin–orbit coupling."]}, "run_times": {"this_property": ["r²SCAN+rVV10 single point with electric field gradients (32 atoms, 54 k-points, spin-polarised, 800 eV cutoff): 35 min on 32 vCPUs (Intel Xeon)."]}}